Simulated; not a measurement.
{"formula": "Li3GaAs2", "space_group": "Ibam", "property": "spin–orbit splittings at the band edges", "method": {"name": "r²SCAN with spin–orbit coupling", "program": "dft", "known_error": "In our tests on 11 semiconductors with no atom heavier than tellurium, r²SCAN's split-off energies were typically 5% under the measured ones (in Carrier and Wei, arXiv:cond-mat/0403409), while its gaps are usually too narrow, and its spin splittings have had only one test against measurement (Sakano et al., arXiv:1205.3005)."}, "notes": ["The bands, and so the gap, were made self-consistent with spin–orbit coupling, with no atom moved.", "The crystal has an inversion, which with time reversal keeps every level twofold, so no band's spins are split.", "Coordinates of k are in the reciprocal axes of the conventional cell."], "caution": "The crystal's structure or ground state is in some doubt; see the notes after the results.", "structure": {"cell": {"a": 5.407, "b": 12.939, "c": 6.175}, "sites": [["Li", "4a", 0, 0, 0.25], ["Li", "8j", 0.239, 0.1806, 0], ["Ga", "4b", 0.5, 0, 0.25], ["As", "8j", 0.2337, 0.3827, 0]], "relaxed_in": "r²SCAN", "starting_structure": "a calculated one from the Open Quantum Materials Database"}, "values": {"r²SCAN_gap_without_the_coupling_eV": 0.38, "r²SCAN_gap_with_the_coupling_eV": 0.3, "valence_top_at": "Γ", "conduction_bottom_at": "zone-boundary point k = (0, 1, 0)", "valence_split_off_energy_eV": 0.28, "valence_spin_splitting_meV": 0, "valence_spin_splitting_coefficient_α_eV_Å": 0, "conduction_spin_splitting_meV": 0, "conduction_spin_splitting_coefficient_α_eV_Å": 0}, "ground_state": {"method": "r²SCAN", "program": "dft", "energy_above_hull_meV_per_atom": 59, "magnetic_order": "none"}, "notes_on_the_results": {"notes": ["Without the coupling, the valence edge at Γ has three levels within 272 meV. With it, the second pair of levels there lies 116 meV lower than the first, and the third 427 meV lower. That fits one threefold level which the crystal field has split, with a split-off energy of 280 meV, though the levels' orbitals weren't examined.", "Without the coupling, the conduction edge isn't a threefold level that lies clear of the other bands, so it gets no split-off energy.", "The remaining notes are on the crystal's structure and ground state.", "The crystal lies 59 meV per atom above another structure of this formula, one from our own calculations in space group I-42d.", "In r²SCAN, a gap as narrow as this crystal's is often half the real one, or less."]}, "run_times": {"this_property": ["r²SCAN+SOC single point with band energies (12 atoms, 75 k-points, with a search for the band edges over many further k-points): 12 s on 16 vCPUs (AMD EPYC)."]}}